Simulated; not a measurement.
{"formula": "VFe2Pd", "space_group": "P4/mmm", "property": "orbital make-up of the electronic states", "method": {"name": "r²SCAN, with Löwdin's projections of the states", "program": "our DFT code", "known_error": "In our tests on 61 crystals, our DFT code and VASP agreed within 0.05 eV on a centre and 1 point on a share nine times in ten, but another choice of orbitals often changes a share by 10 to 60% of itself, and typically moves a centre by 0.1 eV, or by 0.3 for an early metal's d and 0.7 for a metal's p."}, "notes": ["Our DFT code projects the states on free atoms' orbitals, made orthogonal by Löwdin's method, and our own script averages over energy, so counts and shares are approximate.", "A shell's centre is the mean energy of the middle 80% of its filled states, over all its element's atoms, and its marks are the means around their 10% and 90% points. Its count includes its share of the bonds, so a formally empty shell has one too.", "Energies are from the Fermi level, and states are counted down to −12 eV, or −17 for V 3d. A shell may have gaps between its marks, so its centre is a mean and needn't be a level. Weight in a distant band can pull a mark far out, and the centre too.", "Densities of states are of both spins, and are converged to about 5%, except beside narrow peaks and in dips. Those at the Fermi level are averaged over about 0.1 eV, so beside a steep edge they take in its tail.", "The rest of the states lies in shells that aren't named, such as most elements' outer s, or in no orbital, as between the atoms. Most metals' empty p shells aren't projected on, so their neighbours' counts and shares take in part of that weight.", "The remaining notes are on the crystal's structure and ground state.", "r²SCAN puts the magnetic metals Cr, Fe and Co too low in energy beside many of their compounds, so one that has been made can seem unstable, most of all where that element is among its competing phases.", "r²SCAN can give a metal moments that are too large, or that the real one lacks, and can choose the wrong order."], "values": {"filled_shells": {"V 3d": {"electrons_per_atom": 3.9, "centre_eV": -2.14, "lower_mark_eV": -4.8, "upper_mark_eV": -0.5}, "Fe 3d": {"electrons_per_atom": 6.7, "centre_eV": -2.8, "lower_mark_eV": -4.8, "upper_mark_eV": -0.8}, "Pd 4d": {"electrons_per_atom": 9.3, "centre_eV": -4.05, "lower_mark_eV": -5.4, "upper_mark_eV": -1.9}}, "states_at_the_fermi_level_per_eV_per_atom": 0.56, "mean_states_per_eV_per_atom_in_ranges_from_the_fermi_level": {"−1.5 to 0 eV": 0.94, "−0.3 to 0 eV": 0.71, "0 to 0.3 eV": 0.49, "0 to 1.5 eV": 0.96}, "shares_at_the_fermi_level_percent": {"Fe 3d": 56, "V 3d": 26, "Pd 4d": 6, "the rest": 11}, "states_at_the_fermi_level_per_eV_per_atom_of_its_element": {"V 3d": 0.59, "Fe 3d": 0.63, "Pd 4d": 0.14}}, "structure": {"cell": {"a": 3.764, "c": 3.705}, "sites": [["V", "1a", 0, 0, 0], ["Fe", "2e", 0, 0.5, 0.5], ["Pd", "1c", 0.5, 0.5, 0]], "relaxed_in": "r²SCAN", "starting_structure": "a calculated one from the Alexandria database"}, "ground_state": {"method": "r²SCAN", "program": "our DFT code", "energy_above_hull_meV_per_atom": 64, "magnetic_order": "ferrimagnetic"}, "notes_on_the_results": {"notes": ["Within 1.5 eV of the Fermi level the density of states, per eV and atom and averaged over about 0.1 eV, is highest (2.05) at the upper end of that range. Within 1.5 eV of the Fermi level it is lowest (0.46) at +0.25 eV."]}, "run_times": {"this_property": ["Our DFT code, r²SCAN single point with density of states (4 atoms, 10×10×10 k-mesh, 18×18×18 k-mesh for the density of states, spin-polarised): 67 s on 4 vCPUs (AMD EPYC)."]}}